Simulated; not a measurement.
{"formula": "Zr5CS5", "space_group": "C2/m", "property": "plasma frequency and Fermi velocity", "method": {"name": "r²SCAN", "program": "The DFT code and BoltzTraP2 26.3.1", "known_error": "In our tests on 28 metals, its plasma frequencies missed the measured ones by 13% in the median and were mostly too high, most of all in the magnets Fe and FeSn, at 1.7 and 2.6 times the measured."}, "notes": ["BoltzTraP2 interpolated the bands from 262 irreducible k-points. The sums over the Fermi surface are at 300 K, without spin–orbit coupling. The plasma frequency is Drude's, unscreened. All electrons are taken to have one mean free path λ, which isn't calculated. Correlations that make electrons heavier are left out."], "caution": "Some of these results are doubtful; see the notes after them.", "values": {"plasma_frequency_eV": 3.83, "rms_fermi_velocity_1e5_m_per_s": 6.02, "resistivity_times_mean_free_path_1e-16_ohm_m2": 22.3, "lowest_plasma_frequency_eV": 1.33, "highest_plasma_frequency_eV": 6.24, "resistivity_times_mean_free_path_along_best_axis_1e-16_ohm_m2": 9.2, "resistivity_times_mean_free_path_along_worst_axis_1e-16_ohm_m2": 104}, "structure": {"cell": {"a": 11.489, "b": 5.108, "c": 7.27, "beta": 108.61}, "sites": [["Zr", "2a", 0, 0, 0], ["Zr", "4i", 0.3509, 0, 0.1434], ["Zr", "4i", 0.3571, 0, 0.7073], ["C", "2b", 0, 0.5, 0], ["S", "2d", 0, 0.5, 0.5], ["S", "4i", 0.1631, 0, 0.8196], ["S", "4i", 0.1749, 0, 0.3343]], "relaxed_in": "r²SCAN", "starting_structure": "a calculated one from the Alexandria database"}, "ground_state": {"method": "r²SCAN", "program": "dft", "energy_above_hull_meV_per_atom": 62, "magnetic_order": "none"}, "notes_on_the_results": {"notes": ["The plasma frequency is 6.24 eV along b, 1.83 at 5° from a and 1.33 at 5° from the normal to the ab plane, with a root mean square of 3.83. On their own k-mesh, these sums have 0.28 states per eV and atom at the Fermi level.", "The resistivity times λ is 9.20 × 10⁻¹⁶ Ω m² along b, 62.7 at 8° from the normal to the bc plane and 104 at 8° from c, with a harmonic mean of 22.3.", "Its free electrons move almost only along one direction. Such a metal often opens a gap by a Peierls distortion, which needs a larger cell or less symmetry than the relaxation allows."]}, "run_times": {"this_property": ["r²SCAN single point with band energies, 3 runs (11 atoms, 240 k-points): from 9 s (bands at 119 k-points) to 24 s (bands at 320 k-points) on 16 vCPUs (AMD EPYC), summing to 45 s.", "BoltzTraP2, band interpolation and Boltzmann transport, 2 runs (11 atoms): 3 s (5 bands, 119 irreducible k-points) and 3 s (6 bands, 262 irreducible k-points) on 4 vCPUs (AMD EPYC).", "Together these used 12 vCPU-minutes."]}}